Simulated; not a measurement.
{"material": "amorphous Ge₃₇Se₆₃", "nominal_atomic_percent": {"Ge": 37.0, "Se": 63.0}, "how_its_cells_were_made": "A learned potential (a NEP) cooled 6 melts of about 100 atoms (starting temperature 1200 K) at 0.7 K/ps, under 0.3 GPa, and another, PET-MAD, annealed them. VASP, in r²SCAN+rVV10 without spin, then relaxed each glass's atoms and volume at 0 K. The melts were cooled under a load, which was chosen to bring six trial glasses near their measured densities. So fast a quench leaves more disorder than a real glass has, and the composition may really crystallise or unmix.", "cell": "Number 3 of 6. One cell's values scatter about the glass's.", "atoms_in_the_cell": {"Ge": 37, "Se": 63}, "structure": {"method": "A learned potential's quench, last relaxed in r²SCAN+rVV10 by our DFT code.", "cubic_cell_side_angstrom": 14.507, "positions_angstrom": {"Ge": [[4.09, 9.8, 2.05], [0.27, 5.6, 0.83], [4.54, 5.71, 7.31], [1.9, 6.01, 8.74], [13.75, 2.28, 2.02], [8.11, 4.87, 4.01], [0.77, 11.82, 5.38], [3.95, 13.06, 10.3], [7.87, 13.17, 7.09], [10.44, 9.57, 13.43], [10.33, 7.59, 10.46], [0.44, 14.32, 7.91], [7.21, 1.32, 5.04], [6.61, 10.5, 12.6], [7.73, 5.99, 7.63], [1.39, 4.77, 11.99], [10.15, 0.78, 11.11], [1.2, 1.11, 4.82], [9.94, 3.13, 2.11], [11.45, 5.93, 8.29], [6.35, 3.45, 1.3], [6.77, 1.42, 9.57], [4.08, 14.35, 7.01], [7.75, 9.39, 2.64], [3.85, 5.13, 13.71], [14.12, 7.74, 6.72], [8.99, 4.26, 10.56], [2.76, 2.8, 1.86], [8.98, 11.68, 10.46], [13.48, 14.5, 9.9], [0.88, 12.63, 12.11], [13.41, 9.32, 4.19], [12.91, 0.22, 13.41], [5.55, 8.79, 4.95], [5.79, 12.06, 4.32], [3.67, 11.11, 13.62], [12.34, 8.36, 1.04]], "Se": [[2.36, 14.37, 11.68], [5.9, 4.06, 3.55], [10.17, 7.94, 8.12], [8.49, 6.45, 11.42], [10.32, 2.99, 12.03], [2.34, 5.3, 6.53], [13.48, 13.32, 6.39], [2.68, 5.26, 1.4], [6.18, 11.23, 1.9], [8.49, 10.73, 14.07], [13.94, 11.35, 3.23], [13.45, 1.12, 4.05], [6.13, 4.13, 6.75], [11.61, 8.06, 3.25], [0.74, 7.82, 4.65], [12.23, 6.17, 10.51], [5.34, 7.96, 7.16], [13.04, 5.58, 6.62], [13.62, 12.23, 10.58], [13.61, 4.61, 2.61], [7.1, 10.04, 10.38], [10.85, 7.28, 14.02], [8.73, 6.57, 5.47], [2.1, 10.62, 11.91], [9.25, 2.83, 4.67], [7.43, 10.24, 5.12], [9.06, 5.46, 1.95], [9.79, 4.16, 8.27], [12.07, 10.6, 0.28], [2.6, 6.78, 12.53], [10.95, 9.79, 11.1], [6.73, 3.62, 10.44], [1.24, 1.87, 7.1], [0.87, 8.14, 8.7], [2.35, 12.84, 8.15], [5.68, 12.41, 7.5], [11.29, 0.43, 9.04], [8.13, 2.01, 0.86], [8.51, 13.64, 4.85], [1.13, 1.56, 0.78], [4.65, 1.83, 0.88], [4.47, 1.02, 9.47], [0.54, 4.37, 9.82], [0.19, 7.96, 0.78], [13.8, 1.56, 11.67], [6.11, 5.37, 14.28], [3.09, 3.22, 12.58], [2.66, 11.73, 1.09], [5.45, 12.58, 12.94], [7.88, 14.45, 11.06], [2.62, 2.93, 4.18], [13.98, 4.57, 13.38], [11.96, 1.6, 0.62], [12.69, 9.58, 6.46], [9.46, 11.72, 8.01], [14.4, 13.09, 14.24], [8.09, 1.07, 7.59], [10.81, 13.76, 12.79], [5.98, 7.55, 3.04], [4.08, 5.94, 9.65], [2.29, 13.61, 4.35], [3.76, 10.33, 4.6], [4.98, 9.06, 13.62]]}}, "density": {"method": "The volume that VASP's r²SCAN+rVV10 gave after the learned potential's quench.", "known_error": "It was about 4% under the measured density in 32 chalcogenide glasses and films.", "g_per_cm3": 4.17}, "thermal_conductivity": {"method": "Calculated by the harmonic theory of Allen and Feldman, in r²SCAN+rVV10 without spin, by our plane-wave PAW DFT code. That relaxed the cell's atoms again at its volume, to 0.003 eV/Å, and found its force constants by perturbation theory, at 300 eV and Γ. They were interpolated to 4×4×4 wavevectors, with the long-ranged forces of the Born charges. A mode's diffusivity sums its couplings to the others by the heat flux, and we gave that sum's delta function a Gaussian's standard deviation of 0.42 meV, which is four spacings of the lower half of the modes. The modes have Bose–Einstein statistics, and the structure is frozen at every temperature. Anharmonicity, the long free paths of sound waves, any electrons' heat and a film's interfaces are left out.", "known_error": "It usually reads low, and it failed its check on changes. For about 35 chalcogenide glasses and films at room temperature, it gave a median of about 0.75 of the measured value, and 0.6 to 1.15 for eight in ten. Most bulk selenides read about 0.7, as did Ge₂Sb₂Te₅, the best-measured film, while one laboratory's films and two Te-rich glasses mostly read high. It followed the changes among bulk Ge–Ga–Se glasses, but among like tellurides it did worse than assuming none. Other temperatures are unchecked, and many such glasses soften or crystallise below 600 K.", "at_300_k_w_per_m_k": 0.159, "along_x_y_and_z_at_300_k_w_per_m_k": [0.168, 0.124, 0.183], "by_temperature_w_per_m_k": {"100 K": 0.138, "150 K": 0.149, "200 K": 0.154, "250 K": 0.157, "300 K": 0.159, "400 K": 0.16, "500 K": 0.161, "600 K": 0.161}}, "dielectric_response": {"method": "Perturbation theory in r²SCAN+rVV10 by our DFT code, on one shifted k-point, with the ions' part from the harmonic modes at Γ. One soft mode can dominate that part in a cell.", "known_error": "These weren't checked against measurements, and defect levels in a quenched cell's gap can inflate them. In 99 chalcogenide cells the electronic constant was a median 6% above that of a method in VASP, and the static one 9%.", "electronic_dielectric_constant": 6.62, "static_dielectric_constant": 10.6, "mean_born_charges_e": {"Ge": 2.34, "Se": -1.37}}, "run_times": ["r²SCAN+rVV10 relaxation, perturbation theory with a field and Allen–Feldman sums in our DFT code (100 atoms): 1,137 s on 16 vCPUs (AMD EPYC)."]}